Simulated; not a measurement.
{"material": "OsO₂ on CdSe(0001)", "family": "metallic compounds on III–V and II–VI semiconductors", "design": {"semiconductor": "CdSe", "face": "(0001)", "contact": "OsO2"}, "name": "OsO₂ on CdSe(0001)", "semiconductor": "CdSe", "semiconductor_face": "(0001)", "contact": "OsO2", "contact_structure": "relaxed from COD 9007542", "contact_space_group": "P4_2/mnm", "spin": "none, so any magnetic order is left out", "terminating_element": null, "segregated_element": null, "method": "Periodic cells of alternating semiconductor and contact, each with two interfaces and its own orientation of the contact, which takes the strain. The learned potential PET-MAD chose each cell's endings and arrangement. Our DFT code then relaxed all but the semiconductor's middle in r²SCAN (PAW, 480 eV). A barrier joins r²SCAN's Fermi level to the bulk's HSE06 band edges through the electrostatic potential in that middle, with spin–orbit coupling in the valence edge. It is the named face's, and the interface energy is the mean of that face's and the opposite one's. The interface energy is against the bulk semiconductor and the strained contact, whose strain energy is the learned potential's, at the chemical potentials given, which are in the middle of any range that is left free, and against the pure element for any added atoms. That with no reservoir has each cell at the potentials that favour it least, of those that the two crystals allow. A relaxation has settled once its forces are under 0.12 eV/Å and the next step promises under 0.03 eV, or once they are under 0.35 eV/Å and two steps have gained under 0.03 eV.", "check_against_measurements": {"summary": "This method failed its comparison with measurements on such contacts. Against 47 published barriers of cleanly laid contacts on III–V crystals, nearly all pure metals and two on an antimony-covered face, it was 0.30 eV off (root mean square), and 0.19 eV too low on average. The difference between two contacts on one crystal was 0.22 eV off, which is worse than the 0.17 eV of predicting none, though the difference between two semiconductors under one metal did beat that. These compounds, the ordered alloys and interface energies are unchecked. So these values are this method's, and aren't known to be a real contact's.", "properties": {}}, "notes": ["with one cell, the barrier is that of the arrangement found, and another search could give a different one", "on this polar face the barrier is rough, as the potential's slope in the semiconductor's middle is followed in a straight line to the face", "every interface is clean and at 0 K; the search lets the outer 3 to 4 Å of each crystal mix, which for a reactive metal can take up most or all of the contact, as that may be only 11 Å thick", "the search is short and can miss the lowest arrangement, and the barriers have no image lowering or band bending", "the k-mesh is shifted to leave out the zone's centre, so states at a band's very edge aren't sampled; a negative barrier means that the Fermi level lies in the band, and its size is rough", "VASP supplied the band edges' small steps from the k-mesh to the true extrema, and the spin–orbit shift", "the search could add or remove outer atoms, so the element that meets the contact needn't be the one that usually ends this face", "the comparison with measurements above has no II–VI crystal; in a separate one, electron barriers on ZnS, ZnTe and CdTe were nearly 0.4 eV too low"], "electron_barrier_eV": 0.64, "hole_barrier_eV": 0.78, "hse06_band_gap_eV": 1.41, "interface_energy_J_per_m2": 0.14, "interface_energy_with_no_reservoir_J_per_m2": 1.22, "values_are": "means over the cells", "cells_without_a_result": 0, "barrier_standard_error_eV": 0.14, "barrier_standard_error_is": "from the 0.14 eV by which such a contact's cells usually scatter", "chemical_potentials_against_the_elements_eV": {"Cd": -0.76, "Se": -0.76, "Os": -1.57, "O": -0.79}, "cells": [{"contact_face": "(110)", "contact_strains_percent": [0.7, -3.3], "area_angstrom2": 98.1, "formula": "Cd49O90Os40Se42", "electron_barrier_eV": 0.64, "hole_barrier_eV": 0.78, "interface_energy_J_per_m2": 0.14, "rough_electron_barrier_at_the_opposite_face_eV": -0.5, "k_mesh": [4, 2, 1], "largest_force_eV_per_angstrom": 0.092, "relaxation_settled": true, "thickest_mixed_layer_angstrom": 0.0, "contact_atoms": 130, "contact_atoms_over_3.6_angstrom_from_the_semiconductors": 87, "structure_from_the_learned_potential": {"lattice_angstrom": [[-8.692, 0.0, 0.0], [2.173, -11.292, 0.0], [-1.681, -4.267, 40.314]], "species": ["O", "O", "O", "O", "O", "O", "Os", "O", "O", "O", "O", "Os", "O", "Os", "Os", "Os", "Os", "Os", "Os", "O", "Os", "O", "O", "Os", "O", "O", "O", "O", "O", "O", "O", "O", "O", "O", "O", "Cd", "Cd", "Cd", "Cd", "Cd", "Cd", "Se", "Se", "Se", "Se", "Se", "Se", "Cd", "Cd", "Cd", "Cd", "Cd", "Cd", "Se", "Se", "Se", "Se", "Se", "Se", "Cd", "Cd", "Cd", "Cd", "Cd", "Cd", "Se", "Se", "Se", "Se", "Se", "Se", "Cd", "Cd", "Cd", "Cd", "Cd", "Cd", "Se", "Se", "Se", "Se", "Se", "Se", "Cd", "Cd", "Cd", "Cd", "Cd", "Cd", "Se", "Se", "Se", "Se", "Se", "Se", "Cd", "Cd", "Cd", "Cd", "Cd", "Cd", "Se", "Se", "Se", "Se", "Se", "Se", "Cd", "Cd", "Cd", "Cd", "Cd", "Cd", "Se", "Se", "Se", "Se", "Se", "Se", "Cd", "Cd", "Cd", "Cd", "Cd", "Cd", "Cd", "O", "O", "O", "O", "O", "O", "O", "O", "O", "O", "Os", "Os", "Os", "Os", "Os", "O", "O", "Os", "O", "Os", "Os", "O", "O", "Os", "O", "O", "Os", "O", "O", "O", "O", "O", "O", "O", "O", "O", "O", "O", "O", "O", "Os", "Os", "Os", "Os", "Os", "O", "O", "O", "O", "O", "Os", "Os", "Os", "Os", "Os", "O", "O", "O", "O", "O", "O", "O", "O", "O", "O", "O", "O", "O", "O", "O", "Os", "Os", "Os", "Os", "Os", "O", "O", "O", "O", "O", "Os", "Os", "Os", "Os", "Os", "O", "O", "O", "O", "O", "O", "O", "O", "O", "O"], "cartesian_positions_angstrom": [[-2.924, -0.732, -15.655], [-5.147, -7.526, -15.634], [-0.771, -3.01, -15.648], [-2.95, -9.794, -15.636], [-7.306, -5.263, -15.627], [-2.762, -7.255, -14.5], [-1.849, -1.869, -14.417], [-1.033, -5.562, -14.47], [-0.53, -9.474, -14.459], [-5.33, -1.018, -14.46], [-3.151, -3.3, -14.463], [-4.076, -8.69, -14.394], [-4.903, -4.941, -14.447], [-1.82, -10.887, -14.402], [-6.188, -6.365, -14.376], [-2.971, -5.283, -14.452], [0.277, -4.162, -14.386], [-0.82, -7.519, -14.429], [-5.084, -2.977, -14.445], [-7.052, -2.756, -14.429], [-7.29, -0.785, -14.415], [1.149, -7.767, -14.388], [-5.353, -10.114, -14.397], [1.405, -9.745, -14.396], [-0.538, -0.45, -14.376], [-5.115, -7.517, -13.187], [-2.955, -9.816, -13.163], [-0.84, -3.006, -13.112], [-2.846, -0.733, -13.115], [-7.307, -5.28, -13.09], [-0.979, -7.552, -12.562], [-3.009, -5.357, -12.578], [1.418, -9.634, -12.505], [-4.926, -2.783, -12.478], [-7.281, -0.996, -12.443], [-7.044, -3.28, -11.86], [-5.153, -0.542, -11.844], [1.036, -7.635, -11.723], [-3.02, -7.383, -11.77], [-2.9, -3.368, -11.761], [-0.6, -0.332, -11.724], [-4.262, -7.548, -9.441], [-4.417, 0.014, -9.392], [-6.528, -3.757, -9.331], [0.122, -7.498, -9.249], [-2.188, -3.726, -9.283], [-0.078, -0.073, -9.182], [-6.442, -8.827, -8.398], [0.027, -4.991, -8.396], [-2.127, -8.765, -8.409], [-4.322, -5.071, -8.422], [-6.526, -1.278, -8.378], [-2.308, -1.252, -8.363], [-6.519, -8.782, -5.757], [0.0, -5.018, -5.757], [-2.173, -8.782, -5.757], [-4.346, -5.018, -5.757], [-6.519, -1.255, -5.757], [-2.173, -1.255, -5.757], [-4.346, -7.528, -4.877], [-6.519, -3.764, -4.877], [0.0, -7.528, -4.877], [-2.173, -3.764, -4.877], [-4.346, 0.0, -4.877], [0.0, 0.0, -4.877], [-4.346, -7.528, -2.212], [-6.519, -3.764, -2.212], [0.0, -7.528, -2.212], [-2.173, -3.764, -2.212], [-4.346, 0.0, -2.212], [0.0, 0.0, -2.212], [-6.519, -8.782, -1.332], [0.0, -5.018, -1.332], [-2.173, -8.782, -1.332], [-4.346, -5.018, -1.332], [-6.519, -1.255, -1.332], [-2.173, -1.255, -1.332], [-6.519, -8.782, 1.332], [0.0, -5.018, 1.332], [-2.173, -8.782, 1.332], [-4.346, -5.018, 1.332], [-6.519, -1.255, 1.332], [-2.173, -1.255, 1.332], [-4.346, -7.528, 2.212], [-6.519, -3.764, 2.212], [0.0, -7.528, 2.212], [-2.173, -3.764, 2.212], [-4.346, 0.0, 2.212], [0.0, 0.0, 2.212], [-4.346, -7.528, 4.877], [-6.519, -3.764, 4.877], [0.0, -7.528, 4.877], [-2.173, -3.764, 4.877], [-4.346, 0.0, 4.877], [0.0, 0.0, 4.877], [-6.519, -8.782, 5.757], [0.0, -5.018, 5.757], [-2.173, -8.782, 5.757], [-4.346, -5.018, 5.757], [-6.519, -1.255, 5.757], [-2.173, -1.255, 5.757], [-6.572, -8.705, 8.391], [-0.07, -4.967, 8.404], [-2.147, -8.797, 8.444], [-4.268, -5.032, 8.429], [-6.435, -1.256, 8.394], [-2.232, -1.269, 8.424], [-6.511, -11.28, 8.955], [-6.5, -3.808, 9.148], [-4.355, -7.566, 9.285], [-0.049, -7.437, 9.374], [-2.175, -3.729, 9.5], [-2.148, -11.258, 9.464], [0.101, -0.104, 11.599], [-6.642, -4.049, 11.771], [-4.128, -7.564, 11.922], [0.193, -7.403, 11.996], [-2.159, -3.367, 12.156], [-4.516, -0.119, 12.135], [-1.836, -8.806, 12.966], [0.378, -2.377, 13.007], [-4.753, -9.944, 12.878], [0.143, -11.307, 13.09], [-1.384, -5.616, 13.158], [-6.127, -6.314, 13.132], [-4.668, -3.025, 13.209], [-4.708, -4.976, 14.44], [-2.324, -7.187, 14.457], [-0.459, -0.768, 14.502], [-6.625, -2.589, 14.498], [-0.374, -9.658, 14.474], [-4.63, -9.591, 15.069], [-0.325, -5.012, 15.123], [-6.767, -7.213, 15.116], [-2.488, -2.75, 15.236], [-4.623, -0.529, 15.252], [-4.643, -5.025, 16.273], [-2.455, -7.274, 16.288], [-6.791, -2.757, 16.313], [-0.294, -9.547, 16.307], [-0.299, -0.53, 16.316], [1.658, -9.85, 16.301], [-4.391, -7.004, 16.304], [-5.721, -8.42, 16.267], [-0.036, -2.505, 16.391], [-1.387, -3.888, 16.336], [0.789, -6.148, 16.308], [-0.502, -7.584, 16.356], [-2.71, -5.304, 16.348], [-3.543, -10.677, 16.318], [-6.594, -4.716, 16.357], [-2.24, -9.241, 16.351], [-3.548, -1.634, 16.377], [-4.852, -3.068, 16.402], [-7.055, -0.782, 16.383], [-2.233, -0.215, 16.429], [-6.795, -7.289, 17.528], [-0.299, -5.034, 17.567], [-4.643, -9.534, 17.54], [-2.452, -2.763, 17.613], [-4.644, -0.494, 17.607], [-0.279, -0.494, 18.299], [-0.279, -9.531, 18.286], [-6.809, -2.759, 18.297], [-2.46, -7.281, 18.272], [-4.636, -5.025, 18.272], [-2.456, -2.76, 19.544], [-4.634, -0.499, 19.537], [-0.286, -5.019, 19.513], [-4.634, -9.532, 19.494], [-6.804, -7.276, 19.483], [-6.579, -0.214, 19.529], [-6.578, -9.249, 19.504], [-4.403, -2.476, 19.541], [-0.057, -6.992, 19.507], [-2.232, -4.735, 19.533], [-7.889, -1.63, 19.541], [0.799, -10.662, 19.539], [-5.716, -3.893, 19.527], [-1.372, -8.404, 19.526], [-3.546, -6.149, 19.519], [-0.509, -3.046, 19.536], [-2.685, -0.785, 19.546], [-7.032, -5.303, 19.501], [-2.687, -9.817, 19.522], [-4.858, -7.562, 19.495], [-0.283, -0.499, 20.773], [-0.286, -9.53, 20.768], [-6.798, -2.763, 20.768], [-2.46, -7.275, 20.756], [-4.63, -5.024, 20.754], [-2.452, -2.759, 21.492], [-4.626, -0.504, 21.482], [-0.282, -5.012, 21.47], [-4.634, -9.532, 21.451], [-6.81, -7.268, 21.445], [-4.627, -5.016, 22.712], [-6.8, -2.76, 22.728], [-2.457, -7.275, 22.716], [-0.286, -0.499, 22.732], [-0.288, -9.531, 22.731], [-0.052, -2.472, 22.727], [-2.23, -0.212, 22.724], [-6.572, -4.733, 22.712], [-2.232, -9.248, 22.711], [-4.403, -6.989, 22.699], [-1.365, -3.888, 22.714], [-3.538, -1.63, 22.713], [0.802, -6.145, 22.693], [-3.548, -10.661, 22.688], [-5.723, -8.4, 22.674], [-2.681, -5.302, 22.71], [-4.853, -3.043, 22.717], [-0.513, -7.559, 22.712], [-7.032, -0.786, 22.718], [1.657, -9.817, 22.714], [-2.447, -2.759, 23.949], [-4.628, -0.491, 23.923], [-0.278, -5.02, 23.934], [-4.639, -9.525, 23.902], [-6.805, -7.28, 23.908]]}, "structure_relaxed_in_r2scan": {"lattice_angstrom": [[-8.692, 0.0, 0.0], [2.173, -11.292, 0.0], [-1.718, -4.256, 40.337]], "species": ["O", "O", "O", "O", "O", "O", "Os", "O", "O", "O", "O", "Os", "O", "Os", "Os", "Os", "Os", "Os", "Os", "O", "Os", "O", "O", "Os", "O", "O", "O", "O", "O", "O", "O", "O", "O", "O", "O", "Cd", "Cd", "Cd", "Cd", "Cd", "Cd", "Se", "Se", "Se", "Se", "Se", "Se", "Cd", "Cd", "Cd", "Cd", "Cd", "Cd", "Se", "Se", "Se", "Se", "Se", "Se", "Cd", "Cd", "Cd", "Cd", "Cd", "Cd", "Se", "Se", "Se", "Se", "Se", "Se", "Cd", "Cd", "Cd", "Cd", "Cd", "Cd", "Se", "Se", "Se", "Se", "Se", "Se", "Cd", "Cd", "Cd", "Cd", "Cd", "Cd", "Se", "Se", "Se", "Se", "Se", "Se", "Cd", "Cd", "Cd", "Cd", "Cd", "Cd", "Se", "Se", "Se", "Se", "Se", "Se", "Cd", "Cd", "Cd", "Cd", "Cd", "Cd", "Se", "Se", "Se", "Se", "Se", "Se", "Cd", "Cd", "Cd", "Cd", "Cd", "Cd", "Cd", "O", "O", "O", "O", "O", "O", "O", "O", "O", "O", "Os", "Os", "Os", "Os", "Os", "O", "O", "Os", "O", "Os", "Os", "O", "O", "Os", "O", "O", "Os", "O", "O", "O", "O", "O", "O", "O", "O", "O", "O", "O", "O", "O", "Os", "Os", "Os", "Os", "Os", "O", "O", "O", "O", "O", "Os", "Os", "Os", "Os", "Os", "O", "O", "O", "O", "O", "O", "O", "O", "O", "O", "O", "O", "O", "O", "O", "Os", "Os", "Os", "Os", "Os", "O", "O", "O", "O", "O", "Os", "Os", "Os", "Os", "Os", "O", "O", "O", "O", "O", "O", "O", "O", "O", "O"], "cartesian_positions_angstrom": [[-2.884, -0.779, -15.608], [-5.201, -7.472, -15.637], [-0.675, -3.095, -15.608], [-2.968, -9.79, -15.626], [-7.272, -5.28, -15.789], [-2.789, -7.276, -14.523], [-1.769, -1.921, -14.374], [-0.996, -5.624, -14.482], [-0.528, -9.52, -14.497], [-5.311, -1.021, -14.466], [-3.097, -3.315, -14.456], [-4.119, -8.664, -14.416], [-4.877, -4.933, -14.42], [-1.824, -10.908, -14.399], [-6.293, -6.275, -14.368], [-2.947, -5.301, -14.443], [0.42, -4.295, -14.367], [-0.837, -7.559, -14.405], [-5.041, -2.985, -14.458], [-6.978, -2.782, -14.403], [-7.271, -0.8, -14.44], [1.102, -7.766, -14.399], [-5.349, -10.122, -14.414], [1.41, -9.75, -14.406], [-0.514, -0.454, -14.363], [-5.205, -7.441, -13.245], [-2.991, -9.806, -13.176], [-0.674, -3.154, -13.17], [-2.836, -0.73, -13.135], [-7.3, -5.348, -12.854], [-1.059, -7.656, -12.552], [-2.957, -5.391, -12.557], [1.433, -9.563, -12.497], [-4.861, -2.751, -12.462], [-7.266, -1.0, -12.414], [-6.973, -3.218, -11.843], [-5.117, -0.502, -11.879], [1.003, -7.539, -11.756], [-3.155, -7.464, -11.841], [-2.826, -3.348, -11.831], [-0.55, -0.264, -11.748], [-4.256, -7.547, -9.432], [-4.434, 0.016, -9.387], [-6.545, -3.753, -9.304], [0.125, -7.487, -9.258], [-2.195, -3.709, -9.315], [-0.104, -0.056, -9.178], [-6.435, -8.808, -8.406], [-0.006, -4.98, -8.404], [-2.108, -8.764, -8.422], [-4.334, -5.05, -8.441], [-6.554, -1.261, -8.384], [-2.329, -1.247, -8.365], [-6.519, -8.782, -5.757], [0.0, -5.018, -5.757], [-2.173, -8.782, -5.757], [-4.346, -5.018, -5.757], [-6.519, -1.255, -5.757], [-2.173, -1.255, -5.757], [-4.346, -7.528, -4.877], [-6.519, -3.764, -4.877], [0.0, -7.528, -4.877], [-2.173, -3.764, -4.877], [-4.346, 0.0, -4.877], [0.0, 0.0, -4.877], [-4.346, -7.528, -2.212], [-6.519, -3.764, -2.212], [0.0, -7.528, -2.212], [-2.173, -3.764, -2.212], [-4.346, 0.0, -2.212], [0.0, 0.0, -2.212], [-6.519, -8.782, -1.332], [0.0, -5.018, -1.332], [-2.173, -8.782, -1.332], [-4.346, -5.018, -1.332], [-6.519, -1.255, -1.332], [-2.173, -1.255, -1.332], [-6.519, -8.782, 1.332], [0.0, -5.018, 1.332], [-2.173, -8.782, 1.332], [-4.346, -5.018, 1.332], [-6.519, -1.255, 1.332], [-2.173, -1.255, 1.332], [-4.346, -7.528, 2.212], [-6.519, -3.764, 2.212], [0.0, -7.528, 2.212], [-2.173, -3.764, 2.212], [-4.346, 0.0, 2.212], [0.0, 0.0, 2.212], [-4.346, -7.528, 4.877], [-6.519, -3.764, 4.877], [0.0, -7.528, 4.877], [-2.173, -3.764, 4.877], [-4.346, 0.0, 4.877], [0.0, 0.0, 4.877], [-6.519, -8.782, 5.757], [0.0, -5.018, 5.757], [-2.173, -8.782, 5.757], [-4.346, -5.018, 5.757], [-6.519, -1.255, 5.757], [-2.173, -1.255, 5.757], [-6.545, -8.721, 8.386], [-0.041, -4.979, 8.399], [-2.122, -8.801, 8.435], [-4.265, -5.035, 8.416], [-6.444, -1.27, 8.39], [-2.235, -1.274, 8.405], [-6.516, -11.294, 8.972], [-6.487, -3.816, 9.196], [-4.329, -7.566, 9.278], [-0.012, -7.448, 9.379], [-2.156, -3.742, 9.462], [-2.156, -11.271, 9.446], [0.034, -0.126, 11.603], [-6.544, -4.03, 11.812], [-4.105, -7.549, 11.909], [0.228, -7.431, 12.0], [-2.116, -3.403, 12.109], [-4.544, -0.123, 12.12], [-1.838, -8.803, 12.956], [0.392, -2.411, 12.988], [-4.788, -9.936, 12.769], [0.08, -11.397, 13.131], [-1.296, -5.607, 13.193], [-6.131, -6.338, 13.168], [-4.567, -2.996, 13.282], [-4.728, -4.955, 14.503], [-2.321, -7.173, 14.482], [-0.498, -0.827, 14.529], [-6.639, -2.612, 14.554], [-0.412, -9.7, 14.491], [-4.635, -9.592, 14.956], [-0.306, -5.015, 15.15], [-6.749, -7.278, 15.177], [-2.552, -2.758, 15.198], [-4.684, -0.486, 15.313], [-4.647, -5.035, 16.322], [-2.466, -7.273, 16.302], [-6.816, -2.774, 16.352], [-0.303, -9.546, 16.322], [-0.313, -0.539, 16.324], [1.652, -9.874, 16.305], [-4.386, -7.016, 16.333], [-5.675, -8.483, 16.29], [-0.059, -2.528, 16.426], [-1.412, -3.88, 16.357], [0.796, -6.167, 16.343], [-0.498, -7.585, 16.377], [-2.716, -5.295, 16.395], [-3.615, -10.62, 16.324], [-6.605, -4.735, 16.418], [-2.265, -9.223, 16.354], [-3.583, -1.626, 16.395], [-4.87, -3.062, 16.472], [-7.09, -0.776, 16.41], [-2.264, -0.228, 16.463], [-6.782, -7.325, 17.543], [-0.304, -5.048, 17.585], [-4.649, -9.546, 17.658], [-2.484, -2.758, 17.634], [-4.697, -0.468, 17.623], [-0.29, -0.505, 18.284], [-0.296, -9.534, 18.28], [-6.83, -2.772, 18.317], [-2.49, -7.287, 18.264], [-4.663, -5.032, 18.3], [-2.482, -2.764, 19.566], [-4.666, -0.502, 19.562], [-0.304, -5.03, 19.53], [-4.653, -9.544, 19.574], [-6.813, -7.293, 19.503], [-6.609, -0.229, 19.58], [-6.601, -9.268, 19.541], [-4.431, -2.48, 19.564], [-0.071, -7.004, 19.512], [-2.252, -4.742, 19.554], [-7.916, -1.646, 19.56], [0.777, -10.683, 19.525], [-5.734, -3.903, 19.565], [-1.398, -8.398, 19.524], [-3.56, -6.152, 19.552], [-0.533, -3.054, 19.555], [-2.714, -0.789, 19.553], [-7.048, -5.315, 19.522], [-2.706, -9.819, 19.567], [-4.87, -7.567, 19.55], [-0.307, -0.514, 20.791], [-0.308, -9.536, 20.728], [-6.825, -2.774, 20.798], [-2.48, -7.278, 20.798], [-4.649, -5.03, 20.804], [-2.476, -2.774, 21.512], [-4.661, -0.527, 21.508], [-0.296, -5.017, 21.487], [-4.65, -9.541, 21.501], [-6.814, -7.262, 21.465], [-4.639, -5.035, 22.767], [-6.826, -2.761, 22.755], [-2.459, -7.296, 22.757], [-0.323, -0.495, 22.739], [-0.306, -9.54, 22.643], [-0.083, -2.473, 22.752], [-2.267, -0.226, 22.682], [-6.588, -4.74, 22.759], [-2.254, -9.268, 22.698], [-4.407, -7.01, 22.766], [-1.387, -3.897, 22.739], [-3.567, -1.648, 22.742], [0.79, -6.146, 22.711], [-3.569, -10.676, 22.733], [-5.736, -8.403, 22.712], [-2.691, -5.32, 22.763], [-4.875, -3.055, 22.764], [-0.517, -7.562, 22.68], [-7.066, -0.784, 22.757], [1.642, -9.814, 22.677], [-2.465, -2.77, 23.98], [-4.647, -0.505, 23.974], [-0.293, -5.03, 23.954], [-4.662, -9.528, 23.946], [-6.83, -7.287, 23.944]]}}], "notes_on_the_results": {"notes": ["the search could add or remove atoms at the chemical potentials given, as if from a reservoir, and the interface energy includes what that gained; had the two crystals been their only source, with pure elements left over, the same cells would give 1.22 J/m², or less if those elements reacted in turn", "the calculated gap is 0.2 to 0.4 eV narrower than the measured one"]}, "run_times": ["structure search with the learned potential PET-MAD (221 atoms): 1,282 s on 16 vCPUs (AMD EPYC).", "r²SCAN relaxation in our DFT code (221 atoms): 1,841 s on 16 vCPUs (AMD EPYC).", "r²SCAN single point in our DFT code (221 atoms): 609 s on 60 vCPUs (AMD EPYC)."]}